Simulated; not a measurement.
{"formula": "Ba4SnS5", "space_group": "I4", "property": "Mössbauer parameters", "of": {"nucleus": "119Sn"}, "method": {"name": "r²SCAN+rVV10", "program": "dft", "known_error": "In our tests its isomer shifts missed 27 measured ones by 0.12 mm/s on average, and its splittings were typically a quarter off, and too large for tin(II)."}, "notes": ["The parameters are for atoms at rest. Velocities are for the γ ray of 23.87 keV. The splitting has the sign of eQVzz, for the excited level's tabulated quadrupole moment Q of −132 mb (Stone, IAEA, INDC(NDS)-0833, 2021).", "The isomer shift is against CaSnO₃ or SnO₂, from the density at the nucleus by a straight line that is fitted to the measured shifts of 27 sites. How well it ranks similar crystals hasn't been tested.", "Spin–orbit coupling is left out, which can move the gradients at and beside Sn. In our tests it moved some heavy elements' by next to nothing, and Bi's in Bi₂Se₃ by over half.", "The remaining notes are on the crystal's structure and ground state.", "The gap in r²SCAN+rVV10 is typically 20 to 30% too narrow, by our tests."], "structure": {"cell": {"a": 9.921, "c": 6.36}, "sites": [["Ba", "8c", 0.1002, 0.2979, 0], ["Sn", "2a", 0, 0, 0.4881], ["S", "2a", 0, 0, 0.0888], ["S", "8c", 0.0968, 0.2942, 0.499]], "relaxed_in": "r²SCAN+rVV10", "starting_structure": "a calculated one from the Alexandria database"}, "values": {"sites": {"Sn": {"isomer_shift_mm_per_s": 3.59, "quadrupole_splitting_mm_per_s": 1.74, "Vzz_1e21_V_per_m2": -21.0, "asymmetry": 0, "Vzz_axis": "along c (towards a neighbouring S)"}}}, "ground_state": {"method": "r²SCAN+rVV10", "program": "dft", "energy_above_hull_meV_per_atom": 41, "magnetic_order": "none"}, "notes_on_the_results": {"notes": ["By Löwdin's projections, Sn's valence shell holds 1.82 s and 1.65 p electrons, of which the p orbital along the axis of Vzz holds 0.64 electrons, and the two across it 0.50 each on average. These counts move charge from anions to cations, so they compare only between sites with like neighbours, and to about 0.03 electron. In our tests an imbalance of under 0.2 electron followed the gradient poorly. In a few test crystals an s electron was worth about +3.6 mm/s of shift, and a p electron −0.4."]}, "run_times": {"this_property": ["r²SCAN+rVV10 single point with electric field gradients (10 atoms, 160 k-points): 32 s on 4 vCPUs (AMD EPYC).", "r²SCAN+rVV10 single point (10 atoms, 160 k-points): 38 s on 4 vCPUs (AMD EPYC).", "Together these used 4.7 vCPU-minutes."]}}